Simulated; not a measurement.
{"material": "amorphous Si₅₂B₂₅Zr₂₃ oxide", "nominal_atomic_percent": {"B": 8.7, "O": 65.22, "Si": 18.09, "Zr": 8.0}, "how_its_cells_were_made": "The learned potential PET-MAD-S 1.6 cooled 6 melts of about 100 atoms (starting temperature 4300 to 4500 K) at 120 K/ps, with its pressure corrected to DFT's, to 45% of their starting temperature, and then to 300 K in a few ps. VASP, in r²SCAN+rVV10 without spin, then relaxed each glass's atoms and volume at 0 K. Springs kept the hot anions from pairing. So fast a quench leaves more disorder than a real glass has, and the composition may really crystallise or unmix.", "cell": "Number 2 of 6. One cell's values scatter about the glass's.", "atoms_in_the_cell": {"B": 10, "O": 67, "Si": 18, "Zr": 8}, "structure": {"method": "A learned potential's quench, last relaxed in r²SCAN+rVV10 by our DFT code.", "cubic_cell_side_angstrom": 11.224, "positions_angstrom": {"B": [[3.15, 9.98, 6.79], [1.14, 7.44, 0.12], [1.89, 2.05, 4.28], [10.84, 7.77, 4.32], [4.93, 2.29, 4.68], [10.74, 10.25, 4.29], [2.04, 4.44, 7.91], [9.94, 5.47, 4.49], [3.65, 4.21, 0.01], [5.53, 9.56, 6.74]], "O": [[0.89, 7.63, 4.8], [6.53, 9.94, 0.65], [4.45, 10.4, 6.72], [10.35, 4.72, 9.98], [1.68, 8.03, 10.24], [10.65, 11.08, 3.17], [5.94, 1.48, 4.17], [2.2, 10.99, 6.84], [1.23, 3.33, 7.87], [10.7, 4.42, 4.07], [8.97, 10.82, 0.98], [3.72, 4.13, 1.39], [9.3, 10.39, 7.24], [1.47, 5.64, 7.91], [5.17, 5.78, 6.82], [4.21, 8.73, 1.11], [10.27, 8.99, 4.14], [2.84, 1.45, 9.1], [2.34, 1.23, 0.54], [7.64, 1.12, 7.89], [9.04, 2.42, 9.7], [1.85, 5.48, 3.57], [10.78, 7.15, 8.79], [2.4, 0.86, 3.83], [2.81, 8.69, 6.85], [6.35, 7.95, 2.39], [9.6, 3.07, 6.82], [3.38, 4.02, 7.82], [1.39, 2.83, 3.23], [3.09, 7.93, 3.4], [6.76, 10.06, 6.88], [0.47, 2.21, 10.23], [2.55, 3.62, 10.65], [7.21, 0.79, 10.52], [10.71, 1.5, 1.44], [3.17, 6.57, 5.6], [9.02, 5.3, 5.5], [6.86, 6.86, 4.68], [8.43, 9.72, 9.92], [10.06, 6.72, 3.98], [1.82, 7.44, 1.29], [6.23, 3.54, 1.92], [6.23, 7.53, 11.03], [3.61, 6.98, 8.38], [0.35, 4.39, 1.54], [7.25, 4.39, 6.96], [6.34, 2.95, 9.19], [4.38, 3.24, 3.84], [0.11, 10.74, 5.38], [8.33, 1.2, 2.92], [7.7, 5.64, 2.5], [1.99, 9.94, 1.98], [4.48, 2.12, 5.95], [5.39, 8.18, 6.64], [8.75, 6.95, 10.22], [11.12, 6.85, 0.12], [7.93, 3.05, 4.73], [8.79, 3.5, 1.32], [8.4, 7.72, 7.33], [8.11, 0.49, 5.36], [0.1, 0.81, 7.73], [0.33, 9.32, 7.77], [7.24, 5.08, 11.21], [1.72, 2.39, 5.56], [5.14, 5.66, 3.03], [6.65, 6.12, 8.88], [4.54, 4.82, 10.42]], "Si": [[2.27, 6.87, 4.32], [0.52, 10.7, 6.95], [7.53, 1.87, 9.34], [2.11, 2.07, 10.4], [7.5, 4.42, 1.44], [9.55, 0.56, 2.12], [7.2, 6.44, 10.36], [7.55, 1.55, 4.29], [4.85, 4.13, 2.55], [7.78, 10.61, 11.1], [4.12, 7.08, 6.85], [8.44, 3.83, 6.04], [0.79, 4.36, 3.09], [7.94, 11.15, 6.86], [6.51, 6.54, 3.17], [2.82, 8.55, 1.92], [5.81, 8.54, 0.99], [10.27, 6.32, 10.08]], "Zr": [[10.65, 2.52, 8.37], [9.47, 8.81, 8.47], [1.43, 0.59, 2.12], [1.65, 7.59, 8.33], [10.46, 3.34, 0.32], [7.11, 6.45, 6.57], [5.31, 4.56, 8.59], [2.87, 2.01, 7.14]]}}, "density": {"method": "The volume that VASP's r²SCAN+rVV10 gave after the learned potential's quench.", "known_error": "It was 4% from the measured density (root mean square) in 45 oxide glasses and dense films.", "g_per_cm3": 2.84}, "thermal_conductivity": {"method": "Calculated by the harmonic theory of Allen and Feldman, in r²SCAN+rVV10 without spin, by our plane-wave PAW DFT code. That relaxed the cell's atoms again at its volume, to 0.003 eV/Å, and found its force constants by perturbation theory, at 500 eV and Γ. They were interpolated to 4×4×4 wavevectors, with the long-ranged forces of the Born charges. A mode's diffusivity sums its couplings to the others by the heat flux, and we gave that sum's delta function a Gaussian's standard deviation of 1.4 meV, which is four spacings of the lower half of the modes. The modes have Bose–Einstein statistics, and the structure is frozen at every temperature. Anharmonicity, the long free paths of sound waves, any electrons' heat and a film's interfaces are left out.", "known_error": "It usually reads low, and it failed its check on films. For about 55 bulk oxide glasses at room temperature, it gave a median 0.8 of the measured value, and 0.65 to 1.1 for eight in ten. About a quarter of those were measured as diffusivities, which we multiplied by our own heat capacities. For 19 oxide and nitride films the median was 0.8 too, but that range was 0.5 to 1.6, and it predicted the changes between one laboratory's films no better than assuming none. In–Zn and In–Ga–Zn oxides read 0.45 to 0.75, and no oxide of Hf or Zr could be checked. Other temperatures are nearly unchecked, and the cold values can be much lower still, as Si₃N₄'s was at 100 K.", "at_300_k_w_per_m_k": 0.754, "along_x_y_and_z_at_300_k_w_per_m_k": [0.785, 0.742, 0.734], "by_temperature_w_per_m_k": {"100 K": 0.412, "150 K": 0.547, "200 K": 0.638, "250 K": 0.704, "300 K": 0.754, "400 K": 0.823, "500 K": 0.868, "600 K": 0.899}}, "dielectric_response": {"method": "Perturbation theory in r²SCAN+rVV10 by our DFT code, on a shifted 2×2×2 mesh, with the ions' part from the harmonic modes at Γ. One soft mode can dominate that part in a cell.", "known_error": "These weren't themselves checked against measurements. In 356 oxide cells both constants were a median 2% above those of a method in VASP, whose static constant erred by about 25% against measured oxides. That one was 1.6 to 1.8 times too high for five of nine films with much La or Zr, and only 0.4 to 0.6 of the four highest measured constants, those of Nb₂O₅, SrTa₂O₆, LaLuO₃ and a bismuth borate.", "electronic_dielectric_constant": 2.63, "static_dielectric_constant": 6.88, "mean_born_charges_e": {"B": 2.37, "O": -1.84, "Si": 3.48, "Zr": 4.58}}, "run_times": ["r²SCAN+rVV10 relaxation, perturbation theory with a field and Allen–Feldman sums in our DFT code (103 atoms): 537 s on 16 vCPUs (AMD EPYC)."]}